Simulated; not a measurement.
{"formula": "K2AcPuO6", "space_group": "P2_1/c", "property": "band gap", "method": {"name": "HSE06, without phonons or spin–orbit coupling", "program": "dft", "known_error": "We have no test on such magnets, and in our tests on four magnetic dioxides of actinides HSE06 missed the measured gap by 0.3 eV on average."}, "notes": ["Whether the gap is direct is judged in the zone of the magnetic cell, which is twice as large as the crystal's primitive cell and folds its bands.", "Spin–orbit coupling, which is left out, splits a partly filled f shell, and may change this gap markedly.", "The remaining notes are on the crystal's structure and ground state.", "A partly filled 5f shell has several states in r²SCAN, and a calculation can end in one that is up to 0.1 eV per atom above the lowest, with another gap and another ranking of the magnetic orders.", "r²SCAN puts the filled 5f levels of plutonium too high and the empty ones too low, so the real gap may be much wider than r²SCAN's, as it was by 1.5 to 2 eV in our tests of three dioxides.", "r²SCAN can choose the wrong magnetic order, or give one to a crystal that really has none."], "caution": "The crystal's structure or ground state is in some doubt; see the notes after the results.", "structure": {"cell": {"a": 6.232, "b": 6.235, "c": 10.784, "beta": 125.13}, "sites": [["K", "4e", 0.2537, 0.0188, 0.7504], ["Ac", "2a", 0, 0, 0], ["Pu", "2d", 0.5, 0, 0.5], ["O", "4e", 0.2181, 0.0117, 0.2765], ["O", "4e", 0.2759, 0.6942, 0.0292], ["O", "4e", 0.34, 0.2448, 0.0313]], "relaxed_in": "r²SCAN", "starting_structure": "a calculated one from the Alexandria database"}, "values": {"band_gap_eV": 3.22, "gap_type": "direct", "least_direct_gap_eV": 3.22, "band_gap_with_spin_orbit_eV": null}, "ground_state": {"method": "r²SCAN", "program": "dft", "energy_above_hull_meV_per_atom": 0, "band_gap_eV": 2.06, "band_gap_with_spin_orbit_eV": 1.42, "magnetic_order": "antiferromagnetic"}, "notes_on_the_results": {"notes": ["HSE06 with spin–orbit coupling isn't set up here for magnets. The change that the coupling makes in r²SCAN would leave a gap of 2.58 eV, but what it does to this partly filled shell there needn't hold in HSE06.", "The remaining notes are on the crystal's structure and ground state.", "The ground state's moments on plutonium are the spins alone, without the orbital moments that spin–orbit coupling brings. The real moments on plutonium, and their order, may be quite different, or they may vanish.", "The ground state's band edges weren't searched for again with spin–orbit coupling, so its gap with that may be too wide."]}, "run_times": {"this_property": ["HSE06 single point with band energies, 2 runs (40 atoms, 9 k-points, bands at 1 k-point, spin-polarised): 9.1 to 12 min each on 32 vCPUs (Intel Xeon).", "PBEsol+U single point, 2 runs (40 atoms, 9 k-points, spin-polarised): 48 to 49 s each on 4 vCPUs (Intel Xeon).", "PBEsol+U search for the lowest filling of the orbitals (40 atoms, 9 k-points, spin-polarised, light settings): 3.8 min on 4 vCPUs (Intel Xeon).", "Together these used 11 vCPU-hours."]}}